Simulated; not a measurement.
{"formula": "WOF4", "space_group": "I4", "property": "Bader charges", "method": {"name": "r²SCAN+rVV10, with Bader's analysis of the density", "program": "our DFT code", "known_error": "In our tests on over 100 crystals, our DFT code's and VASP's mean charges of an element differed by 0.01 e in the median, and by about 0.3 e at most, in perchlorates, where our DFT code's match a calculation with all the electrons."}, "notes": ["A Bader charge is not an oxidation state: in a salt it's usually smaller, and in an alloy it also counts how the atoms share the space.", "Our own script averages the atoms' charges, and gives any maximum of the density on a bond between two like atoms of a non-metal or metalloid to those atoms.", "The values leave out spin–orbit coupling.", "The remaining notes are on the crystal's structure and ground state.", "In a wide-gap oxide of Ti, V, Nb, Ta, Mo or W, the gap in r²SCAN+rVV10 is typically 0 to 15% below the measured edge of absorption, by our tests.", "With spin–orbit coupling a gap in r²SCAN+rVV10 is usually too narrow, so it needn't be nearer the real one than the gap without."], "structure": {"cell": {"a": 6.317, "c": 3.955}, "sites": [["W", "2a", 0, 0, 0], ["O", "2a", 0, 0, 0.4346], ["F", "8c", 0.0857, 0.2746, 0.9186]], "relaxed_in": "r²SCAN+rVV10", "starting_structure": "a calculated one from the Materials Project"}, "values": {"mean_charges_e": {"W": 3.36, "O": -0.96, "F": -0.6}, "mean_basin_volumes_Å3": {"W": 8.6, "O": 13.8, "F": 14.1}}, "ground_state": {"method": "r²SCAN+rVV10", "program": "our DFT code", "energy_above_hull_meV_per_atom": 0, "magnetic_order": "none"}, "run_times": {"this_property": ["Our DFT code, r²SCAN+rVV10 single point with Bader charges (6 atoms, 500 k-points): 12 s on 4 vCPUs (AMD EPYC)."]}}